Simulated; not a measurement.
{"formula": "VP2S6", "space_group": "P1", "property": "dielectric response", "method": {"name": "r²SCAN+rVV10 finite displacements for the vibrations and the Born charges, by forces and Berry phases, and HSE06 perturbation theory for the electronic permittivity, at 0 K, in its magnetic order", "program": "dft", "known_error": "In our tests of this method on magnetic insulators in which HSE06 gave a value, most of them with a U, the electronic permittivity was typically 5% from the measured one (12 crystals, whose mean errors reached 10%), and the static one typically 7% (15, many measured at room temperature, whose mean errors reached 21%), but no tested crystal was made of layers or chains."}, "notes": ["Perturbation theory here doesn't take r²SCAN with spin, so the electronic permittivity is HSE06's, on the same structure.", "The indices and the reflectance, at normal incidence, hold well below the gap and above the vibrations, and the polarisability is by Clausius and Mossotti's relation. A single permittivity is a mean over directions, and the single index and the reflectance follow from the mean electronic permittivity. The principal indices are listed lowest first, and the birefringence is their spread.", "Tensors have x along a and y in the plane of a and b, and a Born tensor is that of the atom at its site's listed position, with a row for each direction of the field. An element's sites are numbered in the structure's order.", "The listed frequencies are harmonic, at Γ and transverse, with each degenerate set given once. Stability away from Γ wasn't calculated.", "The static permittivity is for a cell that keeps its shape, so it leaves out any part from a piezoelectric strain.", "The remaining notes are on the crystal's structure and ground state.", "Without a U, the gap in r²SCAN+rVV10 of a compound with moments on an open d shell can be several times too narrow.", "r²SCAN+rVV10 can choose the wrong magnetic order, or give one to a crystal that really has none."], "caution": "Some of these results are doubtful; see the notes after them.", "values": {"static_permittivity": 16.0, "electronic_permittivity": 7.84, "ionic_permittivity": 8.11, "refractive_index": 2.8, "principal_refractive_indices": [2.307, 3.015, 3.02], "birefringence": 0.713, "reflectance_below_the_gap": 0.224, "electronic_polarisability_Å3_per_formula_unit": 31.7, "static_permittivity_tensor": [[25.3, -0.1, 1.81], [-0.1, 16.3, -0.08], [1.81, -0.08, 6.23]], "electronic_permittivity_tensor": [[9.06, -0.01, 0.38], [-0.01, 9.11, -0.01], [0.38, -0.01, 5.36]], "born_charges_e": [{"site": "V", "mean": 3.94, "tensor": [[5.66, -0.17, 0.92], [-0.03, 3.21, -0.12], [0.61, -0.08, 2.97]]}, {"site": "P1", "mean": 2.87, "tensor": [[4.03, -2.2, 0], [0.93, 4.28, 0.04], [0.43, 0.08, 0.31]]}, {"site": "P2", "mean": 2.86, "tensor": [[4.07, 2.22, -0.13], [-0.98, 4.08, -0.01], [0.19, -0.09, 0.44]]}, {"site": "S1", "mean": -1.6, "tensor": [[-1.37, -0.36, 0.13], [-0.08, -2.78, 1.26], [0.12, 0.5, -0.65]]}, {"site": "S2", "mean": -1.68, "tensor": [[-2.94, 1.05, -0.81], [1.43, -1.53, 0.7], [-0.57, 0.07, -0.57]]}, {"site": "S3", "mean": -1.53, "tensor": [[-2.52, 0.38, 0.38], [0.35, -1.46, -0.71], [-0.08, -0.19, -0.61]]}, {"site": "S4", "mean": -1.61, "tensor": [[-1.44, 0.5, 0.14], [0.11, -2.77, -1.16], [0.03, -0.48, -0.61]]}, {"site": "S5", "mean": -1.71, "tensor": [[-3.03, -1.1, -0.89], [-1.37, -1.48, -0.72], [-0.58, -0.1, -0.63]]}, {"site": "S6", "mean": -1.54, "tensor": [[-2.45, -0.31, 0.26], [-0.36, -1.53, 0.72], [-0.14, 0.28, -0.65]]}], "infrared_active_frequencies_cm-1": [113, 120, 129, 141, 147, 169, 188, 200, 204, 222, 233, 262, 266, 273, 281, 293, 357, 387, 434, 529, 538, 555, 583, 587], "permittivity_that_each_adds": [0.05, 0.05, 3.31, 0.46, 0.39, 0.32, 0.09, 0.41, 0.15, 0.14, 0.05, 0.31, 0.12, 0.11, 0.78, 0.42, 0.16, 0.0, 0.02, 0.09, 0.33, 0.03, 0.3, 0.01], "other_optical_frequencies_cm-1": [], "highest_polar_longitudinal_frequency_cm-1": 620}, "structure": {"cell": {"a": 5.891, "b": 5.93, "c": 7.114, "alpha": 66.01, "beta": 66.42, "gamma": 60.23}, "sites": [["V", "1a", 0, 0, 0], ["P", "1a", 0.6257, 0.5886, 0.1708], ["P", "1a", 0.7286, 0.7024, 0.8281], ["S", "1a", 0.0743, 0.3784, 0.7511], ["S", "1a", 0.2483, 0.8756, 0.2486], ["S", "1a", 0.4088, 0.7568, 0.7513], ["S", "1a", 0.6279, 0.2146, 0.2486], ["S", "1a", 0.7944, 0.0403, 0.7505], ["S", "1a", 0.9165, 0.5908, 0.2485]], "relaxed_in": "r²SCAN+rVV10", "starting_structure": "a calculated one from the Alexandria database"}, "ground_state": {"method": "r²SCAN+rVV10", "program": "dft", "energy_above_hull_meV_per_atom": 35, "magnetic_order": "ferromagnetic", "kind_of_order_is_decided_in_this_method": false}, "notes_on_the_results": {"notes": ["Light that passes straight through the layers has indices of 3.006 and 3.018, which differ by 0.012.", "For a field straight across the layers the static permittivity is 6.23. Of the 8.11 that the ions add to the mean permittivity, 3.31 comes from the vibration at 129 cm⁻¹ (kinetic energy 65% S and 28% V) and 0.78 from that at 281 cm⁻¹ (77% S and 17% V). The polar vibrations' mean frequency, weighted by what each adds and taken over inverse squares, is 163 cm⁻¹.", "The lowest optical vibration's kinetic energy is 93% S, and the highest one's 75% P and 25% S.", "Where the gap without exact exchange is narrow or closed, as it is here, HSE06's electronic permittivity can be far off.", "For comparison, the crystal was relaxed again and calculated wholly in PBEsol, with a U of 2.4 eV on V, without dispersion forces. Its volume there is 1.7% larger. Its gap on the k-mesh is then 0.43 eV. That gives a mean electronic permittivity of 11.47 and a static one of 18.6, with the lowest vibration at 103 cm⁻¹. That relaxation, and any run in PBEsol with phonons or Berry phases, count in this record's times, but not in its values.", "The remaining notes are on the crystal's structure and ground state.", "The crystal's relaxation began in space group R3 with 9 atoms in the primitive cell, and didn't keep that symmetry."]}, "run_times": {"this_property": ["r²SCAN+rVV10 finite-difference Γ-point phonons with their ground state (9 atoms, 240 k-points, spin-polarised): 9.6 min on 16 vCPUs (AMD EPYC).", "r²SCAN+rVV10 single point with Berry-phase polarisation, 55 runs (9 atoms, 294 k-points, spin-polarised): 14 to 32 s each on 16 vCPUs (AMD EPYC), summing to 22 min.", "HSE06 single point (9 atoms, 48 k-points, spin-polarised): 32 s on 16 vCPUs (AMD EPYC).", "HSE06 DFPT permittivity and Born charges with their ground state (9 atoms, 48 k-points, further k-points of its own for the field's response, spin-polarised): 11 min on 32 vCPUs (AMD EPYC).", "PBEsol+U single point, 8 runs (spin-polarised): from 16 s (36 atoms, 16 k-points) to 73 s (36 atoms, 64 k-points) on 16 vCPUs (AMD EPYC), summing to 3.5 min.", "PBEsol+U search for the lowest filling of the orbitals (36 atoms, 6 k-points, spin-polarised, light settings): 3.1 min on 4 vCPUs (AMD EPYC).", "PBEsol+U relaxation, 2 runs (36 atoms, spin-polarised): 72 s (60 k-points, 2 steps) and 2.5 min (32 k-points, 11 steps) on 16 vCPUs (AMD EPYC).", "PBEsol+U single point with band energies, 3 runs (9 atoms, 245 k-points, spin-polarised): from 16 s (bands at 15 k-points) to 28 s (bands at 376 k-points) on 16 vCPUs (AMD EPYC), summing to 62 s.", "PBEsol+U DFPT Γ-point phonons, permittivity and Born charges with their ground state (9 atoms, 245 k-points, further k-points of its own for the field's response, spin-polarised): 3.9 min on 16 vCPUs (AMD EPYC).", "Together these used 18 vCPU-hours."]}}